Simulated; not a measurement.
{"formula": "LaIrCuGa2", "space_group": "P4/nmm", "property": "optical response and colour of a metal", "method": {"name": "r²SCAN", "program": "dft", "known_error": "In our tests on 21 metals, its reflectance near 633 nm missed the measured one by 4 percentage points in the median, but by 19 to 28 in copper, TiN and AuAl₂, and in an earlier test by 38 in VN."}, "notes": ["The spectrum is that of independent particles, without local fields or spin–orbit coupling. The free electrons' damping isn't calculated, but taken as 0.1 eV. The transitions between bands are smeared by 0.1 eV, and their lifetimes, which would smooth peaks and dips, are left out.", "A reflectance is a flat surface's at normal incidence, and the colour is that of its mirror reflection in daylight. They and ε are means over polarisations. The film is free-standing and has that mean ε, and the sunlight is AM1.5G. The sphere is far smaller than the wavelength, and a value for a range is a mean over photon energy.", "r²SCAN puts the filled d bands of Cu too high, so any transitions from them begin too low, in a true metal by some tenths of an eV. r²SCAN misplaces the f levels of La, so the transitions from or to them are unreliable.", "The lowest plasmon is taken as the first energy at which ε₁ rises through zero with an ε₂ under 2, or under 5 if that zero is sharp. The strongest peak of energy loss can lie far higher. Over 8 eV ε₁ often grazes zero, so the plasmon can be many eV wide, and another zero could have counted. Its energy hasn't been tested against measurement."], "structure": {"origin_choice": 2, "cell": {"a": 4.288, "c": 10.083}, "sites": [["La", "2c", 0.25, 0.25, 0.2438], ["Ir", "2a", 0.75, 0.25, 0], ["Cu", "2c", 0.25, 0.25, 0.6269], ["Ga", "2b", 0.75, 0.25, 0.5], ["Ga", "2c", 0.25, 0.25, 0.8736]], "relaxed_in": "r²SCAN", "starting_structure": "a calculated one from the Open Quantum Materials Database"}, "values": {"unscreened_plasma_energy_of_free_electrons_eV": 4.39, "least_unscreened_plasma_energy_over_polarisations_eV": 4.08, "polarisation_of_plasmon_and_onset": "across c", "lowest_plasmon_eV": 13.33, "interband_onset_eV": null, "reflectance_percent": {"450 nm": 52, "550 nm": 53, "633 nm": 54, "650 nm": 55}, "permittivity_at_633_nm": {"ε1": -3.1, "ε2": 19}, "interband_ε2": {"0.5 eV": 79, "0.75 eV": 39, "1 eV": 32, "1.25 eV": 25, "1.5 eV": 24, "2 eV": 18, "3 eV": 9.4, "5 eV": 8.4}, "plasmonic_quality_−ε1/ε2_at_633_nm": 0.17, "colour_CIELAB": {"L*": 78, "a*": 0, "b*": 1, "C*": 1}, "sunlight_absorbed_by_an_opaque_piece_percent": 40, "daylight_through_a_10_nm_film_percent": 25, "width_of_hyperbolic_range_eV": 0.0, "absorption_of_a_small_sphere_in_water_um2_per_um3": {"400 to 700 nm": 19, "700 to 1350 nm": 5.6}, "mean_interband_ε2_from_800_to_2500_nm": 36}, "ground_state": {"method": "r²SCAN", "program": "dft", "energy_above_hull_meV_per_atom": 13, "magnetic_order": "none"}, "notes_on_the_results": {"notes": ["The free electrons' plasma energy is 4.39 eV (4.5 across c and 4.1 along c). The plasmon is given for light polarised across c, where the crystal conducts best. That polarisation's ε₁ first rises through zero at 1.31 eV, but with an ε₂ of 28 that is too damped to count as a plasmon. The lowest zero that is sharp, or has little loss, is the plasmon at 13.33 eV.", "For light polarised across c, the ε₂ of the transitions between bands is already over 1 at 0.3 eV, the lowest energy that is looked at, so no onset is given. A clear window, in which it stays under 1 just above the plasmon, is looked for only where the plasmon lies under 5 eV.", "At 633 nm, by axis, ε is −4.4 + 24i across c and −0.44 + 8.6i along c. Depending on the polarisation, it reflects 60% across c and 41% along c, a contrast of 19 points.", "The absorption of a small sphere of it in water has no strong, clear peak between 0.5 and 5 eV, but rises to 61 μm² per μm³ by 5 eV. The sphere's plasmon needs ε₁ near −3.5 and a small ε₂.", "From 2.00 eV to 4.85 eV, ε₁ is negative for one polarisation and positive for another, and that is the widest of several such stretches. But to count as hyperbolic it has to be larger in size than ε₂ in both, and no such range is 0.05 eV wide. Within that stretch it comes nearest at 2.72 eV, where ε is −7.0 + 12i across c and 3.3 + 9.7i along c."]}, "run_times": {"this_property": ["r²SCAN single point with independent-particle optics (10 atoms, 294 k-points, 147-point k-mesh for the optics, 165 bands, k·p interpolation between the k-points): 1.7 min on 4 vCPUs (AMD EPYC)."]}}